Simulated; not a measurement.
{"formula": "NbCo3", "space_group": "P6_3mc", "property": "a calculation that gave no result", "of": "relaxed structure and ground state", "method": {"name": "r²SCAN", "program": "ABINIT 10.8.3", "in_general": "The crystal is relaxed with density functional theory in ABINIT, a plane-wave PAW code, using r²SCAN, a meta-GGA functional, with spin. DFT starts from a learned potential's guess (PET-MAD or PET-OMat) where that lies near the starting structure, and from the starting structure too where the guess goes far. A few collinear magnetic orders are tried wherever a moment survives, and the relaxation keeps the starting symmetry unless such an order lowers it. All this is at 0 K, for perfectly ordered crystals, without zero-point energy, spin–orbit coupling, a Hubbard U or long-range dispersion forces. ABINIT's PAW files are the JTH set, which was made with PBE.", "caveats": ["The real crystal is a Laves phase of the MgNi₂ type, with Co on a quarter of the Nb sites. This is an ordered model of it."]}, "notes": ["Its times may leave out other runs that it had begun."], "structure": {"relaxed_in": null, "starting_structure": "a calculated one from the Materials Project", "before_relaxation": {"space_group": "P6_3mc", "cell": {"a": 4.72, "c": 15.472}, "sites": [["Nb", "2a", 0, 0, 0], ["Nb", "2a", 0, 0, 0.19], ["Nb", "2b", "1/3", "2/3", 0.2693], ["Co", "2b", "1/3", "2/3", 0.4484], ["Co", "2b", "1/3", "2/3", 0.7239], ["Co", "2b", "1/3", "2/3", 0.9725], ["Co", "6c", 0.1648, 0.8352, 0.8505], ["Co", "6c", 0.4997, 0.5003, 0.5988]]}}, "notes_on_the_results": {"notes": ["It was stopped before it finished."]}, "run_times": {"this_calculation": ["The learned potential PET-OMat, first guess at the structure, which DFT may not use (24 atoms): 7 s on 4 vCPUs (Intel Xeon).", "ABINIT, r²SCAN single point (24 atoms, 32 k-points, spin-polarised, light settings): 2.9 h on 16 vCPUs (Intel Xeon).", "The learned potential PET-OMat, finite-difference Hessian to precondition DFT's relaxation (24 atoms): 10 s on 4 vCPUs (Intel Xeon).", "ABINIT, r²SCAN relaxation, unfinished (24 atoms, 98 k-points, spin-polarised): 8.0 h on 16 vCPUs (Intel Xeon).", "Together these used 175 vCPU-hours."]}}